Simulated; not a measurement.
{"formula": "ErNi2Ge2", "space_group": "I4/mmm", "property": "optical response and colour of a metal", "method": {"name": "r²SCAN", "program": "our DFT code", "known_error": "In our tests on 21 metals, its reflectance near 633 nm missed the measured one by 4 percentage points in the median, but by 19 to 28 in copper, TiN and AuAl₂, and in an earlier test by 38 in VN."}, "notes": ["The spectrum is that of independent particles, without local fields or spin–orbit coupling. The free electrons' damping isn't calculated, but taken as 0.1 eV. The transitions between bands are smeared by 0.1 eV, and their lifetimes, which would smooth peaks and dips, are left out.", "A reflectance is a flat surface's at normal incidence, and the colour is that of its mirror reflection in daylight. They and ε are means over polarisations. The film is free-standing and has that mean ε, and the sunlight is AM1.5G. The sphere is far smaller than the wavelength, and a value for a range is a mean over photon energy.", "The lowest plasmon is taken as the first energy at which ε₁ rises through zero with an ε₂ under 2, or under 5 if that zero is sharp. The strongest peak of energy loss can lie far higher. Over 8 eV ε₁ often grazes zero, so the plasmon can be many eV wide, and another zero could have counted. Its energy hasn't been tested against measurement."], "values": {"unscreened_plasma_energy_of_free_electrons_eV": 5.04, "least_unscreened_plasma_energy_over_polarisations_eV": 4.53, "polarisation_of_plasmon_and_onset": "along c", "lowest_plasmon_eV": 16.42, "interband_onset_eV": null, "reflectance_percent": {"450 nm": 40, "550 nm": 38, "633 nm": 43, "650 nm": 46}, "permittivity_at_633_nm": {"ε1": -0.73, "ε2": 9.8}, "interband_ε2": {"0.5 eV": 53, "0.75 eV": 32, "1 eV": 21, "1.25 eV": 13, "1.5 eV": 11, "2 eV": 9.2, "3 eV": 9.9, "5 eV": 8.7}, "plasmonic_quality_−ε1/ε2_at_633_nm": 0.07, "colour_CIELAB": {"L*": 69, "a*": 3, "b*": -2, "C*": 3}, "sunlight_absorbed_by_an_opaque_piece_percent": 44, "daylight_through_a_10_nm_film_percent": 41, "width_of_hyperbolic_range_eV": 0.0, "absorption_of_a_small_sphere_in_water_um2_per_um3": {"400 to 700 nm": 20, "700 to 1350 nm": 8.0}, "mean_interband_ε2_from_800_to_2500_nm": 24}, "structure": {"cell": {"a": 4.018, "c": 9.67}, "sites": [["Er", "2a", 0, 0, 0], ["Ni", "4d", 0, 0.5, 0.25], ["Ge", "4e", 0, 0, 0.3715]], "relaxed_in": "r²SCAN", "starting_structure": "a calculated one from the Materials Project"}, "ground_state": {"method": "r²SCAN", "program": "our DFT code", "energy_above_hull_meV_per_atom": 0, "magnetic_order_without_4f_moments": "none"}, "notes_on_the_results": {"notes": ["Our DFT code found the electrons' ground state again for the spectrum, with its own PAW datasets, at the structure that an earlier build had relaxed. The spectrum's ε₁ includes, at each photon energy, the part from the empty bands above those that are summed, and from the atoms' cores where their datasets allow that.", "The free electrons' plasma energy is 5.04 eV (4.5 across c and 5.9 along c). The plasmon is given for light polarised along c, where the crystal conducts best. That polarisation's ε₁ first rises through zero at 2.01 eV, but with an ε₂ of 5.6 that is too damped to count as a plasmon. The lowest zero that is sharp, or has little loss, is the plasmon at 16.42 eV.", "Up to 8 eV, the mean ε₂ of the transitions between bands has a local peak of 11 at 5.9 eV. For light polarised along c, the ε₂ of the transitions between bands is already over 1 at 0.3 eV, the lowest energy that is looked at, so no onset is given. A clear window, in which it stays under 1 just above the plasmon, is looked for only where the plasmon lies under 5 eV.", "At 633 nm, depending on the polarisation, it reflects 46% across c and 37% along c, a contrast of 9 points.", "Between 0.5 and 5 eV, a small sphere of it in water absorbs with its most prominent peak at 1.87 eV, where its cross-section for each volume is 23 μm² per μm³ and ε is −3.0 + 5.2i for the polarisation that absorbs most. By 5 eV that cross-section has risen further, to 40. The sphere's plasmon needs ε₁ near −3.5 and a small ε₂.", "From 7.01 eV to 7.24 eV, ε₁ is negative for one polarisation and positive for another, and that is the widest of several such stretches. But to count as hyperbolic it has to be larger in size than ε₂ in both, and no such range is 0.05 eV wide. Within that stretch it comes nearest at 7.16 eV, where ε is 0.13 + 7.5i across c and −3.6 + 7.0i along c.", "The 4f electrons of Er are held in the core, so their absorption is missing.", "ε₁ only grazes zero at the plasmon of 16.42 eV, so a small change in ε₁ would remove that crossing. At energies just above the plasmon it stays under 0.03, and it turns negative again at 17.00 eV. Its widest positive stretch after that is from 17.21 eV to the spectrum's end, at 24.00 eV.", "The remaining notes are on the crystal's structure and ground state.", "Er is calculated as trivalent, with its 4f electrons held in the core, so their moment and levels are left out. For the structure and ground state, its PAW file is pslibrary's, regenerated with an added f projector that was set by agreement with VASP."]}, "run_times": {"this_property": ["Our DFT code, r²SCAN single point with independent-particle optics (5 atoms, 864 k-points, 41 empty bands, k·p interpolation between the k-points): 20 s on 16 vCPUs (Intel Xeon)."]}}